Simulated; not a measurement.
{"material": "amorphous Ge₇As₆Te₈₇", "family": "infrared chalcogenide glasses", "design": {"base": "Te", "second": "As", "second_percent": 6, "third": "Ge", "third_percent": 7, "fourth": null, "fourth_percent": 0}, "nominal_atomic_percent": {"As": 6.0, "Ge": 7.0, "Te": 87.0}, "method": "One cell of this glass, which learned potentials quenched from the melt and DFT then relaxed. One cell's values scatter about the glass's. The melts were cooled under a load, which was chosen to bring six trial glasses near their measured densities. So fast a quench leaves more disorder than a real glass has, and the composition may really crystallise or unmix. VASP then calculated the cells in r²SCAN+rVV10 at one k-point, without spin. A cell counts as relaxed if no force is over 0.15 eV/Å. A learned potential proposes how the ions follow a strain or a field, and directions in which it slides are pinned. That can leave one cell's modulus a fifth too high. The moduli are Voigt's averages, an upper bound. Neighbours are counted within 0.4 Å of the sum of their covalent radii but not across four-membered rings, and their means are over the atoms. The mean bond length averages each kind of bond's median. The formation energy is from the elements' crystals and molecules, whose runs had their own cutoff and k-meshes, with no correction. The electrons' responses are plain r²SCAN's. The spectrum is of independent electrons on a finer mesh, with the empty bands raised by HSE06's shift. Tauc's line is fitted where α is 100,000 to 400,000 per cm. The index is at 1550 nm, from that spectrum alone. The index leaves out the defects' absorption, below the Tauc gap or under 0.25 eV in r²SCAN. A nearly gapless cell's index can be a fifth from the others'.", "check_against_measurements": {"summary": "Against measurements on chalcogenide films and glasses, this method's mean error, and its root-mean-square error in a change, were: density 3% low and 4% (32 cases, and 1 with no value); Young's modulus 14% low and 20% (32 cases); index 7% high and 11% (18 cases); dielectric constant κ 4% high and 24% (8 cases, and 2 with no value); Tauc gap 22% low and 29% (27 cases). Over amorphous materials of all sorts, they were 1% high and 2% for 50 bond lengths, and 1% high and 13% for 53 coordination numbers. Between like materials the Tauc gap did no better than predicting no change. There were too few cases to judge dielectric constant κ. No formation energy or thermal conductivity was compared.", "properties": {"density": {"bar": "met", "least_change_taken_as_resolved": "10%"}, "Young's modulus": {"bar": "missed, with an error in a change of 20%, against a bar of 13% and 44% for predicting no change", "least_change_taken_as_resolved": "22%"}, "refractive index": {"bar": "missed, with an error in a change of 11%, against a bar of 3.5% and 22% for predicting no change", "least_change_taken_as_resolved": "13%"}, "mean bond length": {"bar": "missed, with an error in a change of 2.7% among films, against a bar of 2% and 22% for predicting no change", "least_change_taken_as_resolved": "4%"}, "mean coordination number": {"bar": "missed, with an error in a change of 13% (15% among films), against a bar of 10% and 69% for predicting no change", "least_change_taken_as_resolved": "17%"}}, "failed": {"Tauc gap, between like materials": "an error in a change of 29%, against a bar of 9% and 24% for predicting no change"}}, "atoms_in_the_cell": {"As": 6, "Ge": 7, "Te": 87}, "density_g_per_cm3": 5.57, "youngs_modulus_gpa": 16.982, "mean_coordination": 2.34, "mean_bond_length_angstrom": 2.776, "formation_energy_ev_per_atom": 0.117, "bulk_modulus_gpa": 15.057, "shear_modulus_gpa": 6.472, "failures": [], "structure_from_the_learned_potential": {"cubic_cell_side_angstrom": 15.11, "positions_angstrom": {"As": [[4.128, 8.44, 0.239], [13.96, 15.03, 14.122], [7.159, 9.684, 8.304], [9.351, 14.937, 3.517], [0.289, 2.85, 0.727], [14.427, 5.496, 14.104]], "Ge": [[5.877, 7.245, 5.696], [3.936, 7.189, 7.7], [2.447, 0.747, 13.665], [8.252, 5.146, 10.783], [10.523, 1.27, 0.377], [8.027, 4.266, 1.444], [10.282, 13.85, 12.819]], "Te": [[12.397, 13.465, 6.111], [11.688, 2.245, 2.475], [11.281, 4.378, 6.666], [11.838, 11.977, 3.841], [6.52, 3.832, 12.204], [0.696, 6.87, 0.741], [6.863, 14.762, 2.73], [14.709, 3.002, 8.092], [5.347, 4.43, 5.331], [12.086, 7.836, 1.457], [3.876, 1.298, 11.442], [7.596, 4.443, 8.323], [8.815, 1.064, 5.789], [9.076, 9.184, 5.034], [2.089, 14.726, 6.968], [2.139, 12.883, 12.152], [0.764, 0.767, 2.257], [1.767, 6.996, 9.404], [15.012, 2.849, 11.944], [5.207, 8.683, 9.715], [2.982, 8.912, 12.948], [8.594, 0.484, 9.36], [3.88, 1.967, 2.497], [2.271, 5.579, 5.826], [12.894, 12.87, 12.925], [2.786, 7.787, 3.928], [3.071, 9.792, 6.43], [4.638, 11.64, 12.52], [9.874, 4.326, 3.25], [0.212, 9.527, 13.559], [11.363, 13.175, 9.736], [8.416, 1.502, 11.925], [12.752, 10.754, 14.873], [4.894, 13.508, 8.517], [9.929, 12.799, 7.386], [12.058, 1.691, 13.382], [5.461, 6.052, 13.643], [11.647, 9.203, 7.256], [11.525, 1.554, 6.118], [2.722, 3.192, 14.948], [6.663, 11.78, 1.314], [13.783, 9.42, 9.073], [2.804, 13.41, 4.573], [2.762, 10.025, 1.826], [14.341, 7.267, 12.142], [2.916, 6.039, 12.244], [3.971, 12.576, 1.025], [7.29, 12.187, 9.304], [0.68, 4.744, 2.56], [10.078, 9.85, 14.679], [0.715, 12.671, 8.276], [13.378, 14.653, 1.566], [10.532, 3.872, 10.783], [4.818, 4.586, 8.345], [6.163, 13.968, 12.63], [4.656, 1.477, 5.286], [12.005, 5.514, 0.015], [6.09, 7.544, 2.972], [11.125, 7.541, 11.793], [8.034, 1.996, 0.197], [5.412, 4.518, 2.389], [6.363, 9.677, 14.572], [13.091, 0.801, 8.823], [9.13, 12.348, 4.086], [14.805, 8.442, 3.982], [5.996, 10.111, 5.921], [1.05, 12.535, 14.648], [14.992, 0.291, 10.894], [14.896, 2.485, 5.425], [2.869, 10.897, 9.054], [11.496, 10.373, 10.612], [8.363, 7.716, 11.179], [11.735, 6.014, 9.44], [0.1, 6.674, 7.17], [9.145, 11.34, 12.51], [12.07, 7.951, 4.731], [2.403, 3.486, 10.665], [15.039, 10.504, 5.864], [8.32, 6.272, 14.925], [0.277, 12.423, 3.865], [8.814, 7.806, 2.35], [4.857, 0.059, 14.79], [10.178, 13.813, 0.46], [13.306, 4.796, 4.729], [6.072, 1.04, 8.495], [8.37, 6.89, 6.594], [5.919, 13.913, 5.245]]}}, "structure_relaxed_by_dft": {"cubic_cell_side_angstrom": 15.319, "positions_angstrom": {"As": [[4.074, 8.533, 0.288], [14.067, 15.207, 14.337], [7.286, 9.98, 8.328], [9.485, 15.143, 3.489], [0.443, 2.866, 0.669], [14.614, 5.49, 14.511]], "Ge": [[6.016, 7.243, 5.822], [4.065, 7.411, 7.756], [2.466, 0.737, 13.619], [8.433, 5.134, 10.902], [10.551, 1.438, 0.326], [7.939, 4.369, 1.468], [10.583, 14.133, 13.111]], "Te": [[12.724, 13.73, 6.247], [11.63, 2.408, 2.496], [11.625, 4.448, 6.666], [12.108, 12.246, 3.956], [6.549, 3.996, 12.324], [0.756, 6.9, 0.845], [7.026, 15.074, 2.566], [15.213, 2.767, 7.986], [5.416, 4.517, 5.486], [12.295, 7.949, 1.705], [4.034, 1.289, 11.462], [7.897, 4.392, 8.427], [8.908, 0.978, 5.826], [9.104, 9.322, 5.102], [2.208, 14.843, 6.831], [1.84, 13.114, 12.352], [0.863, 0.722, 2.162], [1.946, 7.253, 9.646], [0.057, 3.088, 11.994], [5.393, 8.898, 9.747], [2.832, 8.961, 13.185], [8.753, 0.312, 9.659], [4.028, 2.102, 2.231], [2.478, 5.601, 6.007], [13.046, 12.999, 13.306], [2.789, 7.773, 3.935], [3.182, 9.951, 6.528], [4.349, 11.826, 12.521], [9.824, 4.484, 3.256], [0.147, 9.537, 13.808], [11.777, 13.228, 9.97], [8.442, 1.471, 12.137], [12.555, 10.304, 0.166], [5.059, 13.782, 8.454], [10.335, 13.058, 7.602], [12.241, 1.734, 13.63], [5.886, 6.352, 13.755], [11.554, 9.107, 7.711], [11.588, 1.665, 6.21], [2.862, 3.205, 14.96], [6.66, 11.967, 1.193], [13.862, 9.441, 9.195], [2.865, 13.28, 4.579], [2.753, 10.088, 1.899], [14.527, 7.199, 12.491], [2.907, 5.984, 12.098], [3.994, 12.794, 0.906], [7.41, 12.442, 9.325], [0.882, 4.677, 2.56], [9.753, 10.227, 15.031], [0.962, 12.93, 8.437], [13.572, 15.027, 1.62], [10.671, 3.754, 10.98], [5.132, 4.763, 8.389], [5.977, 14.093, 12.442], [4.397, 1.393, 5.089], [12.22, 5.611, 0.27], [5.944, 7.778, 3.13], [11.308, 7.484, 12.023], [8.025, 2.144, 0.098], [5.395, 4.748, 2.409], [6.246, 9.837, 14.722], [13.178, 1.083, 8.974], [9.403, 12.533, 4.097], [14.977, 8.272, 4.796], [6.039, 10.28, 6.016], [0.942, 12.555, 14.878], [14.934, 0.524, 11.15], [15.088, 2.425, 5.286], [3.182, 11.128, 9.142], [11.664, 10.499, 10.917], [8.653, 7.719, 11.082], [12.075, 5.893, 9.823], [0.248, 6.889, 7.28], [9.369, 11.642, 12.702], [12.118, 8.317, 5.083], [2.502, 3.506, 10.611], [15.272, 10.689, 6.329], [8.331, 6.368, 15.143], [0.316, 12.335, 4.07], [8.703, 8.12, 2.58], [4.845, 15.218, 14.777], [10.268, 14.192, 0.523], [13.572, 4.733, 4.598], [6.415, 1.036, 8.428], [8.513, 7.035, 6.676], [6.033, 14.445, 5.108]]}}, "run_times": ["melt and quench on a learned NEP in LAMMPS, and an anneal on PET-MAD-S 1.6, 6 runs (100 atoms): 734 to 1,139 s each on 4 vCPUs (AMD EPYC, Intel Xeon).", "r²SCAN+rVV10 relaxation in VASP, 6 runs (100 atoms): 742 to 2,346 s each on 16 vCPUs (AMD EPYC, Intel Xeon).", "r²SCAN response to a field in VASP, with no result, 3 runs: 78 to 137 s each on 16 vCPUs (AMD EPYC, Intel Xeon).", "r²SCAN+rVV10 elastic constants in VASP, 6 runs (100 atoms): 1,273 to 2,617 s each on 16 vCPUs (AMD EPYC, Intel Xeon).", "HSE06 levels in VASP, 4 runs (100 atoms): 220 to 562 s each on 16 vCPUs (AMD EPYC, Intel Xeon).", "r²SCAN optical spectrum in VASP, 4 runs (100 atoms): 615 to 862 s each on 16 vCPUs (AMD EPYC).", "r²SCAN response to a field in VASP (100 atoms): 9,747 s on 16 vCPUs (AMD EPYC)."]}